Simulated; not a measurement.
{"series": "Ir(acac)(CO)* → Ir(CO)* + acac* (acac is acetylacetonate, C5H7O2), on the clean faces of conductors", "what_changes": "the face", "about": "These values are gathered from the members' own records, and the series may have further members that aren't given here. A pair of members is compared in the methods that have both. The methods disagree on it if two put it in opposite orders, each by more than any stated margin, and it's otherwise too close to tell if one is within that margin. Signs are counted likewise. A percentage is null where the mean size is within the margin. Agreement between methods doesn't show that they're right.", "quantities": [{"quantity": "the reaction's energy, in eV", "methods_and_checks": ["Plane-wave PAW DFT. rev-vdW-DF2 made the structures and vibrations, from starts that learned potentials proposed, and r²SCAN+rVV10, optB88-vdW and RPBE are single points on those structures. optB88-vdW is close kin to rev-vdW-DF2, so their agreement shows little, and RPBE has no dispersion, so it binds large fragments too weakly. A star marks what is adsorbed. Each fragment is alone in its cell on a clean face, where a film that grows is crowded and rough. Energies are electronic, with no zero-point energy unless they say so. Against 9 binding energies of H, O and small molecules on Ru, Rh and Ir, derived from measurements, the mean absolute error was 0.33 eV (29% of the mean size) in rev-vdW-DF2, 0.49 (43%) in r²SCAN+rVV10, 0.33 (29%) in optB88-vdW and 0.29 (25%) in RPBE. In rev-vdW-DF2, all of them were too strong. RPBE's error is mostly that of NH₃ and two alkanes, which it binds too weakly or not at all. In rev-vdW-DF2, 7 differences between them of over 0.2 eV (0.61 on average) were 25% off, and 100% had the right sign. So rev-vdW-DF2 missed our pass mark (0.2 eV and 25%, with differences under 50% off and 85% right in sign). Trends between faces are barely tested. No measured case had a halogen, a precursor or a large ligand, or was on Mo or a compound. In all 26 whole reactions that were checked against tabulated enthalpies (of metal halides, carbonyls and RuO₄), all four methods put the way from the gaseous precursor to the film too far uphill, by a mean 1.6 to 1.9 eV a molecule (47% to 57% of the mean size). Their spread doesn't show this error, and how it's shared among the steps is unknown."], "members": [{"member": "Ir(100)", "rev-vdW-DF2": -0.05, "r²SCAN+rVV10": -0.01, "optB88-vdW": -0.06, "RPBE": -0.18}, {"member": "Ir(111)", "rev-vdW-DF2": 0.37, "r²SCAN+rVV10": 0.31, "optB88-vdW": 0.47, "RPBE": 0.86}, {"member": "Ir(211)", "rev-vdW-DF2": -0.47, "r²SCAN+rVV10": -0.47, "optB88-vdW": -0.43, "RPBE": -0.73}, {"member": "IrAl(110)", "rev-vdW-DF2": 0.06, "r²SCAN+rVV10": 0.21, "optB88-vdW": -0.01, "RPBE": -0.08}, {"member": "IrSi(011)", "rev-vdW-DF2": 0.18, "r²SCAN+rVV10": 0.29, "optB88-vdW": 0.17, "RPBE": 0.18}], "agreement": {"margin": 0.05, "all methods but RPBE": {"on_each_member's_sign": {"agree": 3, "disagree": 0, "too_close_to_tell": 2}, "on_each_pair's_order": {"agree": 8, "disagree": 0, "too_close_to_tell": 2}}, "all methods": {"on_each_member's_sign": {"agree": 3, "disagree": 1, "too_close_to_tell": 1}, "on_each_pair's_order": {"agree": 8, "disagree": 0, "too_close_to_tell": 2}}, "r²SCAN+rVV10 against rev-vdW-DF2": {"on_each_member's_sign": {"agree": 4, "disagree": 0, "too_close_to_tell": 1}, "on_each_pair's_order": {"agree": 9, "disagree": 0, "too_close_to_tell": 1}, "mean_difference": 0.048, "mean_absolute_difference_as_percent_of_the_mean_size": 31.9, "mean_absolute_difference_in_changes_between_members_as_percent_of_their_mean_size": 27.7}, "optB88-vdW against rev-vdW-DF2": {"on_each_member's_sign": {"agree": 3, "disagree": 0, "too_close_to_tell": 2}, "on_each_pair's_order": {"agree": 9, "disagree": 0, "too_close_to_tell": 1}, "mean_difference": 0.01, "mean_absolute_difference_as_percent_of_the_mean_size": 20.4, "mean_absolute_difference_in_changes_between_members_as_percent_of_their_mean_size": 20.4}, "RPBE against rev-vdW-DF2": {"on_each_member's_sign": {"agree": 3, "disagree": 1, "too_close_to_tell": 1}, "on_each_pair's_order": {"agree": 10, "disagree": 0}, "mean_difference": -0.008, "mean_absolute_difference_as_percent_of_the_mean_size": 90.3, "mean_absolute_difference_in_changes_between_members_as_percent_of_their_mean_size": 85.9}}}, {"quantity": "the barrier, as the rise from the reactants to the highest of them, the top and the products, in eV", "methods_and_checks": ["Plane-wave PAW DFT. rev-vdW-DF2 made the structures and vibrations, from starts that learned potentials proposed, and r²SCAN+rVV10, optB88-vdW and RPBE are single points on those structures. optB88-vdW is close kin to rev-vdW-DF2, so their agreement shows little, and RPBE has no dispersion, so it binds large fragments too weakly. A star marks what is adsorbed. Each fragment is alone in its cell on a clean face, where a film that grows is crowded and rough. Energies are electronic, with no zero-point energy unless they say so. Against 15 barriers of small molecules on Ru, Rh, Ir and NiAl, derived from measurements (three are those of functionals that match molecular beams, one of them RPBE), the mean absolute error was 0.41 eV (46% of the mean size) in rev-vdW-DF2, 0.50 (55%) in r²SCAN+rVV10, 0.35 (39%) in optB88-vdW and 0.16 (18%) in RPBE. On average rev-vdW-DF2 put the 7 from the gas 0.56 eV (77%) too low, the 5 splittings on the surface 0.29 eV (31%) too low and the 3 recombinations 0.28 eV (22%) too high. In rev-vdW-DF2, 29 differences between them of over 0.2 eV (0.87 on average) were 58% off, and 86% had the right sign. So rev-vdW-DF2 missed our pass mark (0.2 eV and 25%, with differences under 50% off and 85% right in sign). RPBE met it. Trends between faces are barely tested. No measured case had a halogen, a precursor or a large ligand, or was on Mo or a silicide. In all 26 whole reactions that were checked against tabulated enthalpies (of metal halides, carbonyls and RuO₄), all four methods put the way from the gaseous precursor to the film too far uphill, by a mean 1.6 to 1.9 eV a molecule (47% to 57% of the mean size). Their spread doesn't show this error, and how it's shared among the steps is unknown."], "members": [{"member": "Ir(100)", "note": "The saddle's mode hardly changes the reacting Ir–O distance, so it's mainly another motion, such as a turn, a slide or an approach to the slab.", "rev-vdW-DF2": 0.69, "r²SCAN+rVV10": 0.74, "optB88-vdW": 0.6, "RPBE": 0.57}, {"member": "Ir(111)", "note": "On a rigid slab the saddle has no imaginary mode, so its lowest one is left out of the rates.", "rev-vdW-DF2": 0.75, "r²SCAN+rVV10": 0.64, "optB88-vdW": 0.78, "RPBE": 1.25}, {"member": "Ir(211)", "rev-vdW-DF2": 0.4, "r²SCAN+rVV10": 0.46, "optB88-vdW": 0.32, "RPBE": 0.07}, {"member": "IrAl(110)", "rev-vdW-DF2": 0.86, "r²SCAN+rVV10": 1.08, "optB88-vdW": 0.71, "RPBE": 0.28}, {"member": "IrSi(011)", "rev-vdW-DF2": 0.36, "r²SCAN+rVV10": 0.5, "optB88-vdW": 0.19, "RPBE": 0.18}], "agreement": {"margin": 0.05, "all methods but RPBE": {"on_each_member's_sign": {"agree": 5, "disagree": 0}, "on_each_pair's_order": {"agree": 7, "disagree": 2, "too_close_to_tell": 1}}, "all methods": {"on_each_member's_sign": {"agree": 5, "disagree": 0}, "on_each_pair's_order": {"agree": 6, "disagree": 4}}, "r²SCAN+rVV10 against rev-vdW-DF2": {"on_each_member's_sign": {"agree": 5, "disagree": 0}, "on_each_pair's_order": {"agree": 8, "disagree": 1, "too_close_to_tell": 1}, "mean_difference": 0.072, "mean_absolute_difference_as_percent_of_the_mean_size": 19.0, "mean_absolute_difference_in_changes_between_members_as_percent_of_their_mean_size": 55.6}, "optB88-vdW against rev-vdW-DF2": {"on_each_member's_sign": {"agree": 5, "disagree": 0}, "on_each_pair's_order": {"agree": 8, "disagree": 1, "too_close_to_tell": 1}, "mean_difference": -0.092, "mean_absolute_difference_as_percent_of_the_mean_size": 17.0, "mean_absolute_difference_in_changes_between_members_as_percent_of_their_mean_size": 34.8}, "RPBE against rev-vdW-DF2": {"on_each_member's_sign": {"agree": 5, "disagree": 0}, "on_each_pair's_order": {"agree": 7, "disagree": 2, "too_close_to_tell": 1}, "mean_difference": -0.142, "mean_absolute_difference_as_percent_of_the_mean_size": 55.9, "mean_absolute_difference_in_changes_between_members_as_percent_of_their_mean_size": 175.6}}}]}